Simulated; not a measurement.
{"formula": "ScIrPdAl", "space_group": "F-43m", "property": "Mössbauer parameters", "of": {"nucleus": "193Ir"}, "method": {"name": "r²SCAN", "program": "dft", "known_error": "In our tests its isomer shifts missed 7 measured ones by 0.12 mm/s on average, of a range of 2.5, but none was in an alloy."}, "notes": ["The parameters are for atoms at rest. They are calculated with harder PAW data than usual. Velocities are for the γ ray of 73 keV.", "The isomer shift is against Ir metal, from the density at the nucleus by a straight line that is fitted to the measured shifts of 7 sites. So few sites make the known error itself unsure, and five of them are complex ions, which we calculated in salts of our own choice.", "The values leave out spin–orbit coupling."], "structure": {"cell": {"a": 6.274}, "sites": [["Sc", "4a", 0, 0, 0], ["Ir", "4c", 0.25, 0.25, 0.25], ["Pd", "4d", 0.75, 0.75, 0.75], ["Al", "4b", 0.5, 0.5, 0.5]], "relaxed_in": "r²SCAN", "starting_structure": "a calculated one from the Alexandria database"}, "values": {"sites": {"Ir": {"isomer_shift_mm_per_s": 0.87, "quadrupole_splitting_mm_per_s": 0}}}, "ground_state": {"method": "r²SCAN", "program": "dft", "energy_above_hull_meV_per_atom": 27, "magnetic_order": "none"}, "notes_on_the_results": {"notes": ["By Löwdin's projections, Ir's d orbitals hold 8.18 electrons. These counts move charge from anions to cations, so they compare only between sites with like neighbours, and to about 0.03 electron."]}, "run_times": {"this_property": ["r²SCAN single point with electric field gradients, 2 runs (4 atoms, 800 eV cutoff): 42 s (19×19×19 k-mesh) and 83 s (25×25×25 k-mesh) on 4 vCPUs (AMD EPYC).", "r²SCAN single point (4 atoms, 15×15×15 k-mesh): 11 s on 4 vCPUs (AMD EPYC).", "Together these used 9.1 vCPU-minutes."]}}